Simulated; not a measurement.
{"formula": "ZrSiS", "space_group": "P4/nmm", "property": "phonon-limited electrical resistivity", "method": {"name": "Harmonic phonons and their coupling to the electrons by linear response in r²SCAN, without spin–orbit coupling, and then the Boltzmann equation, whose result our own script scales to the converged plasma energy", "program": "dft", "known_error": "In our tests it gave 0.35 to 1.6 times the measured resistivities of 37 compounds, and typically 0.85 times."}, "notes": ["The mesh of phonons stands for a supercell 13 Å wide. The electrons' smearing of 0.4 eV, with which the phonons were calculated, can hide a weak charge-density wave. For the sums over the Fermi surface, the phonons and their coupling were interpolated onto a much denser mesh.", "The resistivity that is given without an axis is the inverse of the conductivity's mean over directions, the mean free path is a mean too, and the plasma energy a root mean square.", "In our tests on 20 superconductors, λ in r²SCAN was typically 1.5 times the value inferred from experiment."], "caution": "Some of these results are doubtful; see the notes after them.", "structure": {"origin_choice": 2, "cell": {"a": 3.549, "c": 8.146}, "sites": [["Zr", "2c", 0.25, 0.25, 0.2684], ["Si", "2a", 0.75, 0.25, 0], ["S", "2c", 0.25, 0.25, 0.6228]], "relaxed_in": "r²SCAN", "starting_structure": "a measured one from the Crystallography Open Database"}, "values": {"resistivity_300K_microohm_cm": 19, "resistivity_by_axis_300K_microohm_cm": {"a": 14, "c": 100}, "resistivity_rise_300K_percent_per_K": 0.42, "resistivity_77K_microohm_cm": 1.4, "resistivity_of_8nm_wire_along_best_of_three_axes_300K_microohm_cm": 62, "current_weighted_mean_free_path_300K_nm": 27, "drude_lifetime_300K_fs": 40, "electronic_thermal_conductivity_by_wiedemann_franz_300K_W_per_m_K": 38, "plasma_energy_eV": 2.5, "plasma_energy_by_axis_eV": {"a": 3.0, "c": 1.1}, "root_mean_square_fermi_speed_1e6_m_per_s": 0.61, "states_of_both_spins_at_fermi_level_per_eV_per_atom": 0.11, "electron_phonon_coupling_lambda": 0.11, "transport_electron_phonon_coupling": 0.12, "phonon_energy_below_which_half_of_the_transport_coupling_lies_meV": 32, "phonon_energy_below_which_half_of_the_resistivity_at_77K_lies_meV": 24}, "measured": ["The measured resistivity is 15 μΩ cm, in the basal plane, with the current along [100], at 300 K, on a single crystal (Sankar et al., Scientific Reports, 2017).", "A measured resistivity includes scattering by defects, and in a magnet by spins.", "Measured: plasma energy 3.17 eV (in the basal plane, 295 K, polarised reflectivity).", "Measured: plasma energy 1.08 eV (along c, by polarised reflectivity).", "Measured: plasma energy 2.98 eV (in the basal plane, 300 K, Drude fit to infrared conductivity).", "Measured: plasma energy 1.08 eV (along c, 295 K, polarised reflectivity).", "Measured: resistivity 15 μΩ cm (tetragonal layered, single crystal, in the basal plane, 300 K, electrical transport).", "Measured: resistivity 19.4 μΩ cm (tetragonal layered, single crystal, in the basal plane, 300 K, electrical transport)."], "ground_state": {"method": "r²SCAN", "program": "dft", "energy_above_hull_meV_per_atom": 0, "magnetic_order": "none"}, "notes_on_the_results": {"notes": ["The ground state is a semimetal, whose bands overlap by under 0.5 eV, so the values depend strongly on where the functional puts the bands' edges. Two such crystals that we compared with measurements got only about a third of their measured resistivities.", "In μΩ cm, the resistivity is 1207 times the transport coupling, λ_tr, over the square of the plasma energy in eV, times 0.88 for how fully 300 K excites the phonons, and times 0.95 for the rest: the current favours the states that scatter least, and the bands change within kT of the Fermi level. The rise with temperature and the value at 77 K are by Ziman's formula, which at 77 K lay 10 to 80% above the full Boltzmann equation in our tests.", "The wire is a square one along a, the best of three directions at right angles, whose walls scatter every electron diffusely. Wires in other directions may differ: in our two tests on cubic metals, they gave up to 7% more in NiAl, and about twice as much in ReO₃.", "The mean free path isn't scaled to the converged plasma energy, and its convergence with the mesh for the Fermi surface wasn't checked. With an eighth of the points on the mesh for the Fermi surface, the resistivity comes out 2% lower, and changes by up to 9% along single directions, and the wire's differs by 10%. That is usually mostly the coarser mesh's own error, and no error bar. The full mesh's density of states is within 3% of the converged one. The phonons' own mesh wasn't refined. At q = (0, 0, 0.5), q = (0.5, 0, 0.5) and q = (0.5, 0.5, 0.5) in the reciprocal axes of the cell that is given, where a distortion would double the primitive cell, the phonons are merely interpolated, so an instability there could be missed."]}, "run_times": {"this_property": ["r²SCAN single point, 2 runs (6 atoms): 6 s (100 k-points) and 11 s (800 k-points) on 4 vCPUs (AMD EPYC).", "r²SCAN relaxation (6 atoms, 384 k-points, 2 steps): 9 s on 4 vCPUs (AMD EPYC).", "r²SCAN DFPT electron–phonon coupling with its ground state, Boltzmann resistivity and Eliashberg equations (6 atoms, 432 k-points, 16-point q-mesh, 8,192-point fine k- and q-mesh): 22 min on 16 vCPUs (AMD EPYC).", "Together these used 5.9 vCPU-hours."]}}